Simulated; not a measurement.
{"formula": "CdCo(AsO4)(OH)", "space_group": "Pnma", "property": "magnetic ground state among collinear orders", "method": {"name": "r²SCAN+U (U = 2.3 eV on Co)", "program": "dft", "known_error": "On oxides and halides with a U in our tests, it told rightly whether a magnet has a net moment or is an antiferromagnet in 158 of 184, missed measured ordered moments by 0.3 μB on average, and gave an order to 10 of 11 that really have none. Its competing phases and elements may have used any of our builds. Put on one zero, their energies agreed within 0.13 meV per atom in nine of ten, but about one magnetic run in fifty ended in another state."}, "notes": ["The moments are spins alone, and a site's is that within a sphere whose radius is about 0.4 of its atom's shortest bond.", "A label such as O1 counts that element's sites, in the structure's order.", "In our tests on oxides, the gap in r²SCAN with a U missed measured ones by 0.5 eV on average, and was about as often too wide as too narrow."], "caution": "Some of these results are doubtful; see the notes after them.", "structure": {"cell": {"a": 7.581, "b": 6.078, "c": 8.724}, "sites": [["Cd", "4c", 0.1335, 0.25, 0.3257], ["Co", "4a", 0, 0, 0], ["H", "4c", 0.2634, 0.25, 0.0359], ["As", "4c", 0.1301, 0.25, 0.6729], ["O", "4c", 0.1437, 0.25, 0.0781], ["O", "4c", 0.314, 0.25, 0.5582], ["O", "4c", 0.469, 0.25, 0.9607], ["O", "8d", 0.1217, 0.0163, 0.7797]], "relaxed_in": "r²SCAN+U (U = 2.3 eV on Co)", "starting_structure": "a calculated one from the Materials Project"}, "values": {"magnetic_order": "antiferromagnetic", "kind_of_order_is_decided_in_this_method": true, "net_moment_μB_per_formula_unit": 0.0, "site_moments_μB": {"Co": [2.58, -2.58], "O1": [0.03, -0.03], "O2": [0.04, -0.04]}, "list_of_orders": [{"order": "the ground state's order (spins opposed in none of the Co–Co pairs at 3.04 Å and all at 5.78 Å)", "energy_meV_per_magnetic_atom": -4.4}, {"order": "spins opposed in half of the Co–Co pairs at 3.04 Å and half at 5.78 Å", "energy_meV_per_magnetic_atom": -3.4}, {"order": "spins opposed in all of the Co–Co pairs at 3.04 Å and none at 5.78 Å", "energy_meV_per_magnetic_atom": -2.9}, {"order": "spins opposed in none of the Co–Co pairs at 3.04 Å and half at 5.78 Å", "energy_meV_per_magnetic_atom": -2.2}, {"order": "parallel spins", "energy_meV_per_magnetic_atom": 0}]}, "ground_state": {"method": "r²SCAN+U", "program": "dft", "energy_above_hull_meV_per_atom": 0}, "notes_on_the_results": {"notes": ["By their coarse meshes of k-points, the list's energies can be several meV off.", "Spins are parallel out to 3.04 Å, and opposed in all of the Co–Co pairs at 5.78 Å and in none at 6.08 Å. The spins form alternating (001) layers, 4.4 Å apart.", "This is the lowest state found from 13 collinear starts. The list's distances and energies, per Co, are from rougher runs with fewer k-points, on the structure relaxed from parallel spins. With the full k-points, and relaxed only where that promised a gain, this state lies 4.4 meV per Co below parallel spins. Relaxing this order promised next to no gain, so its structure is the one to which the parallel start relaxed. The list leaves out further states, from −1.8 up.", "The electrons with a U may settle in several states, and this is the lowest that a search found in this cell."]}}